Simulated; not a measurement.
{"formula": "NbNi2Pt2", "space_group": "C2/c", "property": "optical response and colour of a metal", "method": {"name": "r²SCAN", "program": "dft", "known_error": "In our tests on 21 metals, its reflectance near 633 nm missed the measured one by 4 percentage points in the median, but by 19 to 28 in copper, TiN and AuAl₂, and in an earlier test by 38 in VN."}, "notes": ["The spectrum is that of independent particles, without local fields or spin–orbit coupling. The free electrons' damping isn't calculated, but taken as 0.1 eV. The transitions between bands are smeared by 0.1 eV, and their lifetimes, which would smooth peaks and dips, are left out.", "A reflectance is a flat surface's at normal incidence, and the colour is that of its mirror reflection in daylight. They and ε are means over polarisations. The film is free-standing and has that mean ε, and the sunlight is AM1.5G. The sphere is far smaller than the wavelength, and a value for a range is a mean over photon energy.", "The lowest plasmon is taken as the first energy at which ε₁ rises through zero with an ε₂ under 2, or under 5 if that zero is sharp. The strongest peak of energy loss can lie far higher. Over 8 eV ε₁ often grazes zero, so the plasmon can be many eV wide, and another zero could have counted. Its energy hasn't been tested against measurement."], "values": {"unscreened_plasma_energy_of_free_electrons_eV": 2.81, "least_unscreened_plasma_energy_over_polarisations_eV": 2.5, "polarisation_of_plasmon_and_onset": "in the direction in which the crystal conducts best", "lowest_plasmon_eV": 23.42, "interband_onset_eV": null, "reflectance_percent": {"450 nm": 61, "550 nm": 62, "633 nm": 62, "650 nm": 62}, "permittivity_at_633_nm": {"ε1": 2.6, "ε2": 36}, "interband_ε2": {"0.5 eV": 82, "0.75 eV": 66, "1 eV": 54, "1.25 eV": 41, "1.5 eV": 35, "2 eV": 35, "3 eV": 24, "5 eV": 9.2}, "colour_CIELAB": {"L*": 83, "a*": 0, "b*": 1, "C*": 1}, "sunlight_absorbed_by_an_opaque_piece_percent": 37, "daylight_through_a_10_nm_film_percent": 12, "width_of_hyperbolic_range_eV": 0.0, "absorption_of_a_small_sphere_in_water_um2_per_um3": {"400 to 700 nm": 9.0, "700 to 1350 nm": 3.3}, "mean_interband_ε2_from_800_to_2500_nm": 53}, "structure": {"cell": {"a": 9.246, "b": 4.58, "c": 6.93, "beta": 110.09}, "sites": [["Nb", "4e", 0, 0.1885, 0.25], ["Ni", "8f", 0.0999, 0.3358, 0.9479], ["Pt", "8f", 0.1889, 0.1771, 0.6485]], "relaxed_in": "r²SCAN", "starting_structure": "a calculated one from the Alexandria database"}, "ground_state": {"method": "r²SCAN", "program": "dft", "energy_above_hull_meV_per_atom": 108, "magnetic_order": "none"}, "notes_on_the_results": {"notes": ["The free electrons' plasma energy is 2.81 eV (3.3 at 4° from c, 2.6 along b and 2.5 nearly perpendicular to the bc plane). The plasmon is given for light polarised in the direction in which the crystal conducts best. That polarisation's ε₁ first rises through zero at 0.66 eV, but with an ε₂ of 57 that is too damped to count as a plasmon. The lowest zero that is sharp, or has little loss, is the plasmon at 23.42 eV.", "For light polarised in the direction in which the crystal conducts best, the ε₂ of the transitions between bands is already over 1 at 0.3 eV, the lowest energy that is looked at, so no onset is given. A clear window, in which it stays under 1 just above the plasmon, is looked for only where the plasmon lies under 5 eV.", "At 633 nm, by axis, ε is −2.4 + 39i along b, 3.5 + 33i at 35° from a and 6.7 + 36i at 15° from c. Depending on the polarisation, the reflectance runs from 59 to 65%, a contrast of 6 points.", "The absorption of a small sphere of it in water has no strong, clear peak between 0.5 and 5 eV, but rises to 57 μm² per μm³ by 5 eV. The sphere's plasmon needs ε₁ near −3.5 and a small ε₂.", "From 1.85 eV to 2.98 eV, ε₁ is negative for one polarisation and positive for another, and that is the widest of several such stretches. But to count as hyperbolic it has to be larger in size than ε₂ in both, and no such range is 0.05 eV wide. Within that stretch it comes nearest at 2.68 eV, where ε is −9.4 + 26i along b and 5.7 + 24i at 32° from a."]}, "run_times": {"this_property": ["r²SCAN single point with independent-particle optics (10 atoms, 480 k-points, 240-point k-mesh for the optics, 180 bands, k·p interpolation between the k-points): 48 s on 16 vCPUs (AMD EPYC)."]}}